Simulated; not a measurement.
{"material": "amorphous SiO₂/largely crystalline HfO₂ with an oxide layer of 75% Ce and 25% Dy", "family": "dipole layers between amorphous silica and largely crystalline hafnia", "design": {"dopant": "Ce", "codopant": "Dy", "share": 25}, "added_cations_1e14_per_cm2": {"Ce": 5.44, "Dy": 1.81}, "method": "Learned potentials made this structure. NEP89 quenched the two films, and PET-MAD relaxed them, and then, with every mass set to 25 u, melted the middle of the stack at 5000 K, held it at 3200 K for 4.5 ps, cooled it to 1400 K in 9 ps and then to 100 K, and relaxed it. r²SCAN in our DFT code at 500 eV (PAW, Γ point, dipole correction) then relaxed it for up to 12 steps, towards 0.12 eV/Å. Atoms tagged 0 stayed where the potentials put them, and those tagged 2 moved as one body. The undoped stacks' and crystalline oxides' values were calculated beforehand in our DFT code, with the same PAW files. A threshold shift is the vacuum step of a blank, which is the same stack with a layer of HfO₂, less this stack's. The learned potential is poor for open 4f shells, so it melted Y in place of Dy, and only the DFT relaxation tells the two apart. There Dy is trivalent, with its 4f electrons held in the core, so their levels are left out of the gap.", "check_against_measurements": "This method missed its check: for six elements, differences between mean shifts were 0.32 V off, where 0.25 was allowed and predicting no change gives 0.44. That supports a large change's direction, and not its size. The other quantities are unchecked. No measured shift was compared for Ce. Measured with Dy alone, in other stacks: about −0.25 V from a 1 nm cap, of which an unknown share reached the interface (Van Elshocht et al., Journal of Vacuum Science and Technology B 27, 209, 2009).", "limits": "There is no silicon channel, gate metal or fixed charge, and the layer was put at the interface by hand. The potentials have no explicit long-range electrostatics. PET-MAD's energies favour large dipoles more than r²SCAN's do, so it probably exaggerates differences between layers. The slab's free faces can set its gap. The melt's height is fixed by an assumed volume for each oxide, which the added thickness mostly repeats.", "note": "This is one small glass. Its step scatters from glass to glass by 0.6 to 1.2 V, depending on the layer, so only the mean of many is a prediction. A state's shares are as our DFT code divides it among the atoms, and another division would give other shares.", "caution": "Some of these results are doubtful; see the notes after them.", "zero_of_the_shifts": "The blank only adds HfO₂ to HfO₂, which should shift nothing, yet its vacuum step lies 0.26 ± 0.05 V from that of the stack with no layer, for an unknown cause. So the zero of these shifts is unsure by about that much, and those from the blank were mostly more negative than the measured ones.", "threshold_shift_of_all_cells_V": {"mean": -0.391, "standard_error": 0.057, "cells": 126, "mean_from_the_stack_with_no_layer": -0.13}, "r2SCAN": {"vacuum_step_hafnia_less_silica_eV": -0.99, "slab_gap_eV": 0.763, "highest_filled_state_shares": {"O": 0.95, "Si": 0.0, "Hf": 0.04, "Dy": 0.0, "Ce": 0.0}, "lowest_empty_state_shares": {"O": 0.04, "Si": 0.0, "Hf": 0.0, "Dy": 0.0, "Ce": 0.96}, "threshold_shift_V": 0.242, "largest_force_left_eV_per_angstrom": 0.107, "dopants": {"Ce": {"effective_coordination_number": 5.09, "oxygen_bond_angstrom": 2.236, "share_of_its_oxygens_on_Si": 0.21, "share_of_its_oxygens_on_Hf": 0.67}, "Dy": {"effective_coordination_number": 5.26, "oxygen_bond_angstrom": 2.229, "share_of_its_oxygens_on_Si": 0.58, "share_of_its_oxygens_on_Hf": 0.42}}, "Si_O_Si_bridges": 42, "oxygens_on_one_Si": 12, "O_O_bonds": 0}, "structure_from_the_learned_potentials": {"cell_angstrom": [10.5, 10.5, 29.0], "elements": "O Si Si O Si Si O O O O O O O O Si Si O Si O O Si O Si O O O O O O O O O Si Si Si Si O Si O O O O O O O O O Si Si Si O O Si O Si Si Si O O Si O Si O O O O O O O O Si O O O O Hf O Hf Hf O O Hf O O Hf O O O O O O O O O Hf O O O O Hf Hf O Hf Hf Hf O O Hf O Hf O O Hf Hf Hf O Hf O Hf Hf O Hf O O O O O O O O O O O O Hf O O Hf O O Hf Hf O O Dy O O O Ce O O Ce O Ce O O O O O Ce O O O Dy Ce O Ce", "tags": "00111101010010011110101010000111100000111001111110000100010111100000100121211221211121122222111212121221122221222221121211111112212111122221121211111111111111111111111", "positions_angstrom": [[3.792, 8.636, 7.54], [7.759, 6.128, 5.807], [9.401, 2.761, 11.783], [3.184, 0.434, 10.149], [0.12, 8.673, 8.855], [2.04, 0.909, 11.217], [2.529, 9.743, 5.611], [4.027, 5.32, 9.802], [0.84, 8.974, 7.414], [9.661, 7.35, 8.874], [9.82, 1.981, 7.942], [0.315, 0.647, 5.922], [1.322, 8.379, 9.911], [5.934, 2.507, 5.516], [5.158, 8.145, 8.281], [6.098, 1.587, 8.933], [5.347, 1.857, 13.056], [3.14, 1.476, 8.848], [3.373, 2.982, 14.451], [5.305, 6.587, 7.899], [4.672, 3.275, 13.51], [7.894, 6.068, 7.418], [4.877, 5.49, 11.258], [7.062, 10.428, 5.471], [6.497, 3.026, 9.621], [6.581, 5.103, 5.359], [7.075, 1.338, 7.669], [5.059, 8.904, 5.233], [7.426, 7.683, 5.398], [4.923, 8.617, 9.817], [1.628, 10.145, 12.157], [6.253, 0.451, 10.089], [7.411, 4.137, 10.416], [0.003, 4.905, 5.946], [1.467, 10.311, 6.695], [2.9, 5.617, 5.74], [6.392, 8.9, 7.538], [5.436, 4.038, 5.824], [4.283, 4.225, 12.159], [4.516, 6.884, 11.933], [9.692, 1.85, 13.103], [0.161, 3.307, 5.792], [8.515, 2.015, 5.62], [2.446, 2.182, 12.054], [1.095, 6.778, 15.963], [0.074, 3.852, 11.62], [8.994, 1.83, 10.453], [5.088, 0.321, 13.549], [9.962, 1.144, 9.358], [7.073, 1.446, 6.05], [10.377, 5.223, 7.544], [4.625, 1.343, 8.248], [3.629, 8.592, 5.904], [8.599, 4.862, 9.544], [6.535, 8.962, 5.899], [9.963, 1.967, 6.322], [4.356, 5.309, 8.164], [7.982, 3.585, 11.827], [9.2, 5.596, 5.224], [2.904, 1.589, 15.194], [2.8, 2.977, 9.238], [5.791, 9.612, 10.849], [9.754, 10.036, 9.154], [1.372, 5.433, 5.272], [4.016, 4.548, 5.153], [2.956, 5.472, 7.365], [5.168, 4.098, 7.439], [2.117, 0.875, 7.769], [3.063, 1.793, 16.82], [3.246, 7.139, 5.332], [9.157, 5.873, 8.397], [6.345, 10.048, 14.251], [4.289, 7.44, 23.847], [0.675, 8.96, 20.268], [0.792, 10.254, 23.802], [8.483, 2.916, 18.554], [4.238, 3.884, 20.157], [0.791, 3.634, 22.312], [4.292, 8.886, 22.325], [2.443, 4.379, 18.023], [6.043, 5.049, 21.831], [2.382, 9.876, 19.573], [1.878, 9.204, 17.753], [7.871, 4.176, 20.195], [4.29, 3.633, 22.314], [3.785, 0.353, 14.527], [4.21, 9.02, 20.118], [6.043, 10.299, 21.841], [0.79, 5.0, 23.787], [7.789, 10.254, 23.802], [7.793, 5.001, 23.787], [2.541, 5.048, 21.831], [9.054, 4.879, 18.222], [6.414, 8.214, 17.423], [1.735, 2.421, 18.693], [7.788, 2.196, 23.843], [6.302, 3.047, 18.449], [7.788, 7.441, 23.846], [5.715, 1.774, 16.183], [6.04, 6.296, 23.417], [7.734, 6.687, 17.07], [4.289, 2.194, 23.845], [0.791, 8.888, 22.328], [2.722, 5.328, 19.789], [6.571, 3.832, 16.136], [2.542, 2.519, 22.03], [9.541, 7.773, 22.036], [7.791, 8.887, 22.326], [9.54, 10.3, 21.846], [5.91, 4.953, 19.526], [6.04, 7.773, 22.034], [2.54, 10.3, 21.843], [9.54, 6.294, 23.418], [9.539, 1.052, 23.426], [2.54, 6.296, 23.417], [8.6, 1.435, 19.724], [9.524, 10.218, 19.722], [0.791, 2.196, 23.842], [9.249, 5.969, 19.874], [6.04, 1.048, 23.424], [0.361, 4.425, 15.073], [0.084, 10.378, 13.584], [0.781, 0.782, 19.308], [4.44, 6.387, 19.526], [1.149, 3.564, 20.188], [7.299, 6.658, 19.432], [9.568, 7.204, 17.857], [9.54, 2.521, 22.032], [4.295, 10.252, 23.799], [9.445, 0.174, 15.307], [4.292, 5.0, 23.788], [8.22, 8.145, 15.582], [3.34, 1.187, 19.248], [8.13, 2.506, 16.566], [6.052, 8.566, 19.346], [9.541, 5.048, 21.83], [6.039, 2.52, 22.031], [7.789, 3.635, 22.313], [2.541, 7.774, 22.035], [0.645, 8.622, 14.342], [4.939, 1.593, 17.993], [2.54, 1.051, 23.425], [5.964, 10.475, 18.358], [0.791, 7.44, 23.846], [2.108, 4.001, 10.987], [1.84, 6.278, 12.005], [6.106, 5.317, 17.464], [0.059, 2.835, 17.553], [7.735, 8.17, 13.257], [7.984, 5.204, 15.731], [0.778, 6.075, 19.514], [0.44, 6.17, 13.762], [0.851, 1.324, 10.174], [0.563, 5.228, 17.191], [9.112, 9.501, 12.663], [9.02, 9.913, 17.776], [9.108, 6.547, 13.088], [7.82, 9.074, 20.212], [6.42, 5.353, 10.867], [0.2, 8.79, 16.562], [5.702, 4.14, 14.382], [1.346, 1.219, 14.897], [6.97, 8.675, 11.342], [9.993, 2.424, 15.348], [7.381, 10.236, 16.352], [4.789, 9.927, 12.147], [2.742, 8.12, 11.408]]}, "structure_after_r2SCAN": {"cell_angstrom": [10.5, 10.5, 29.0], "elements": "O Si Si O Si Si O O O O O O O O Si Si O Si O O Si O Si O O O O O O O O O Si Si Si Si O Si O O O O O O O O O Si Si Si O O Si O Si Si Si O O Si O Si O O O O O O O O Si O O O O Hf O Hf Hf O O Hf O O Hf O O O O O O O O O Hf O O O O Hf Hf O Hf Hf Hf O O Hf O Hf O O Hf Hf Hf O Hf O Hf Hf O Hf O O O O O O O O O O O O Hf O O Hf O O Hf Hf O O Dy O O O Ce O O Ce O Ce O O O O O Ce O O O Dy Ce O Ce", "tags": "00111101010010011110101010000111100000111001111110000100010111100000100121211221211121122222111212121221122221222221121211111112212111122221121211111111111111111111111", "positions_angstrom": [[3.792, 8.636, 7.54], [7.759, 6.128, 5.807], [9.418, 2.763, 11.715], [3.218, 0.492, 10.126], [0.126, 8.669, 8.855], [2.067, 0.941, 11.168], [2.529, 9.743, 5.611], [4.024, 5.328, 9.796], [0.84, 8.974, 7.414], [9.676, 7.343, 8.885], [9.82, 1.981, 7.942], [0.315, 0.647, 5.922], [1.329, 8.391, 9.922], [5.934, 2.507, 5.516], [5.158, 8.145, 8.281], [6.096, 1.588, 8.924], [5.392, 1.765, 12.903], [3.144, 1.505, 8.815], [3.432, 2.811, 14.337], [5.305, 6.587, 7.899], [4.701, 3.168, 13.392], [7.894, 6.068, 7.418], [4.875, 5.466, 11.242], [7.062, 10.428, 5.471], [6.483, 3.02, 9.628], [6.581, 5.103, 5.359], [7.075, 1.338, 7.669], [5.059, 8.904, 5.233], [7.426, 7.683, 5.398], [4.843, 8.605, 9.796], [1.729, 10.152, 12.088], [6.26, 0.426, 10.049], [7.413, 4.129, 10.408], [0.003, 4.905, 5.946], [1.467, 10.311, 6.695], [2.9, 5.617, 5.74], [6.392, 8.9, 7.538], [5.436, 4.038, 5.824], [4.286, 4.166, 12.096], [4.522, 6.853, 11.944], [9.781, 1.773, 12.955], [0.161, 3.307, 5.792], [8.515, 2.015, 5.62], [2.417, 2.225, 12.006], [1.175, 6.672, 15.612], [0.069, 3.892, 11.6], [8.985, 1.861, 10.388], [5.195, 0.234, 13.431], [9.959, 1.131, 9.334], [7.073, 1.446, 6.05], [10.377, 5.223, 7.544], [4.625, 1.343, 8.248], [3.629, 8.592, 5.904], [8.599, 4.85, 9.536], [6.535, 8.962, 5.899], [9.963, 1.967, 6.322], [4.356, 5.309, 8.164], [7.993, 3.569, 11.817], [9.2, 5.596, 5.224], [2.999, 1.401, 15.058], [2.782, 3.008, 9.173], [5.794, 9.565, 10.751], [9.748, 10.025, 9.147], [1.372, 5.433, 5.272], [4.016, 4.548, 5.153], [2.956, 5.472, 7.365], [5.168, 4.098, 7.439], [2.117, 0.875, 7.769], [3.243, 1.639, 16.658], [3.246, 7.139, 5.332], [9.157, 5.873, 8.397], [6.484, 9.964, 14.058], [4.476, 7.29, 23.529], [0.859, 8.803, 19.94], [0.979, 10.104, 23.484], [8.732, 2.788, 18.279], [4.425, 3.737, 19.821], [0.978, 3.484, 21.994], [4.479, 8.736, 22.007], [2.644, 4.257, 17.747], [6.23, 4.899, 21.512], [2.575, 9.73, 19.285], [2.125, 9.059, 17.431], [8.086, 4.031, 19.883], [4.477, 3.483, 21.996], [3.907, 0.187, 14.413], [4.381, 8.86, 19.81], [6.23, 10.149, 21.522], [0.977, 4.849, 23.469], [7.976, 10.103, 23.484], [7.98, 4.85, 23.469], [2.728, 4.898, 21.513], [9.283, 4.765, 17.924], [6.62, 8.091, 17.152], [1.942, 2.275, 18.455], [7.975, 2.046, 23.525], [6.514, 2.932, 18.149], [7.975, 7.29, 23.528], [5.926, 1.535, 15.983], [6.227, 6.145, 23.099], [7.937, 6.555, 16.773], [4.476, 2.043, 23.527], [0.978, 8.737, 22.009], [2.938, 5.223, 19.499], [6.771, 3.699, 15.917], [2.728, 2.369, 21.712], [9.728, 7.623, 21.718], [7.978, 8.736, 22.008], [9.726, 10.149, 21.528], [6.123, 4.8, 19.25], [6.227, 7.622, 21.716], [2.727, 10.15, 21.525], [9.727, 6.144, 23.099], [9.726, 0.902, 23.108], [2.727, 6.145, 23.099], [8.757, 1.269, 19.396], [9.708, 10.069, 19.428], [0.978, 2.046, 23.524], [9.46, 5.845, 19.587], [6.227, 0.898, 23.106], [0.441, 4.294, 14.834], [0.033, 10.226, 13.32], [0.969, 0.627, 18.991], [4.669, 6.259, 19.229], [1.3, 3.448, 19.889], [7.519, 6.511, 19.139], [9.771, 7.089, 17.538], [9.727, 2.37, 21.714], [4.482, 10.102, 23.481], [9.52, -0.002, 15.055], [4.479, 4.849, 23.47], [8.367, 7.958, 15.259], [3.539, 1.04, 19.042], [8.32, 2.334, 16.322], [6.233, 8.377, 19.088], [9.728, 4.898, 21.512], [6.226, 2.37, 21.713], [7.976, 3.485, 21.995], [2.728, 7.624, 21.717], [0.682, 8.415, 13.899], [5.136, 1.452, 17.804], [2.728, 0.9, 23.107], [6.155, 10.328, 18.131], [0.978, 7.29, 23.528], [2.107, 4.019, 10.921], [1.857, 6.244, 11.894], [6.318, 5.202, 17.188], [0.264, 2.703, 17.309], [7.72, 8.055, 13.031], [8.162, 5.05, 15.422], [1.0, 5.96, 19.183], [0.288, 6.033, 13.533], [0.84, 1.307, 10.163], [0.793, 5.104, 16.925], [9.092, 9.435, 12.362], [9.248, 9.727, 17.481], [9.022, 6.436, 12.663], [8.02, 8.916, 19.895], [6.418, 5.34, 10.862], [0.415, 8.67, 16.282], [5.746, 4.014, 14.259], [1.453, 0.972, 14.804], [6.98, 8.588, 11.119], [10.178, 2.272, 15.154], [7.518, 10.136, 16.161], [4.831, 9.833, 12.071], [2.72, 8.106, 11.466]]}, "notes_on_the_results": {"known_limit": "Where our DFT code holds a lanthanide's 4f shell in the core, it uses pslibrary's PAW files with an added f projector. That projector was set by agreement with VASP, so a repeat in VASP isn't wholly independent. "}, "run_times": ["melt and quench of 2 cells with the learned potential PET-MAD, 64 runs (167 atoms): 2,269 to 6,037 s each on 4 vCPUs (AMD EPYC, Intel Xeon).", "r²SCAN relaxation in our DFT code, 127 runs (167 atoms): 453 to 4,989 s each on 16 vCPUs (AMD EPYC, Intel Xeon).", "HSE06 single point in our DFT code, 4 runs (167 atoms): 740 to 1,771 s each on 16 vCPUs (Intel Xeon).", "r²SCAN relaxation in our DFT code, with no result as it passed its time limit: 21,604 s on 16 vCPUs (Intel Xeon)."]}